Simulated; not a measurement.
{"formula": "ZrPdSi", "space_group": "Pnma", "property": "surface energy and work function", "of": {"face": "(0 0 1)", "termination": "Pd, with Si at 0.46 Å beneath it as cut"}, "method": {"name": "r²SCAN on a slab", "program": "our DFT code", "known_error": "In our r²SCAN tests, work functions were 0.2 eV too low on average and up to 0.7 (37 faces of 16 crystals), and five elements' mean surface energies within 21% of measurement; compounds' are untested."}, "notes": ["The surface stress is rough: in our test on one face of a metal, it went from 0.8 to 1.9 N/m with the mesh and the thickness.", "The slab is bare and stoichiometric. A learned potential (PET-OMat) chose its cut and starting positions, from which r²SCAN relaxed it. A reconstruction may have been missed, and no other thickness was tried."], "values": {"surface_energy_J_per_m2": 2.11, "work_function_eV": 4.15, "tensile_surface_stress_averaged_over_directions_N_per_m": 1.4, "outer_atoms_move_out_from_slab_middle_A": {"Pd": -0.21}}, "structure": {"cell": {"a": 6.637, "b": 3.898, "c": 7.614}, "sites": [["Zr", "4c", 0.026, 0.25, 0.1807], ["Pd", "4c", 0.1427, 0.25, 0.5616], ["Si", "4c", 0.2612, 0.25, 0.8774]], "relaxed_in": "r²SCAN", "starting_structure": "a calculated one from the Materials Project", "slab": {"atoms": 24, "thickness_A": 15.2, "surface_cell": {"a": 3.9, "b": 6.64, "gamma": 90.0}}}, "ground_state": {"method": "r²SCAN", "program": "our DFT code", "energy_above_hull_meV_per_atom": 0, "magnetic_order": "none"}, "repeats": [{"of": "a slab", "report": ["VASP repeated this slab, with its atoms where our DFT code left them. Its figures, with our DFT code's in brackets, are: surface energy 2.11 J/m² (2.11 J/m²); surface stress 1.4 N/m (1.4 N/m); work function 4.15 eV (4.15 eV).", "Its runs were for 2 slabs together."]}], "notes_on_the_results": {"notes": ["The cut breaks 15.5 Pd–Si (2.48 Å), 15.5 Zr–Pd (3.00 to 3.14 Å), 7.7 Pd–Pd (2.88 Å), 7.7 Zr–Si (2.79 Å) and 7.7 Zr–Zr (3.39 Å) bonds per nm², for the two new faces together."]}, "run_times": {"this_property": ["The learned potential PET-OMat, first guess at the structure, which DFT may not use (12 atoms): 9 s on 4 vCPUs (AMD EPYC).", "The learned potential PET-OMat, screening and relaxations of candidate slabs, 3 runs (at most 112 atoms): from 34 s (1 face) to 2.8 min (13 faces) on 16 vCPUs (AMD EPYC), summing to 4.1 min.", "Our DFT code, r²SCAN relaxation in a fixed cell, 2 runs (cell with vacuum): 33 s (24 atoms, 50 k-points, 6 steps) and 87 s (60 atoms, 20 k-points, 5 steps) on 16 vCPUs (AMD EPYC).", "Our DFT code, r²SCAN relaxation in a fixed cell (24 atoms, 60 k-points, cell with vacuum, 5 steps): 57 s on 4 vCPUs (AMD EPYC 9R45).", "Our DFT code, r²SCAN single point, 3 runs: from 22 s (12 atoms, 1,120 k-points) to 88 s (60 atoms, 48 k-points, cell with vacuum) on 16 vCPUs (AMD EPYC), summing to 2.5 min.", "Our DFT code, r²SCAN single point, 3 runs: from 67 s (12 atoms, 1,248 k-points) to 85 s (24 atoms, 126 k-points, cell with vacuum) on 4 vCPUs, summing to 3.9 min.", "Together these used 2.6 vCPU-hours.", "These runs were for 3 cuts of its faces together."]}}